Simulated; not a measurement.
{"formula": "SrAcCrO4", "space_group": "I4mm", "property": "relaxed structure and formation energy", "method": {"name": "r²SCAN+U (U = 1 eV on Cr)", "program": "dft", "known_error": "On oxides and halides with a U in our tests, it missed measured formation enthalpies by 0.03 eV per atom and volumes by 1% on average."}, "notes": ["A learned potential took the relaxation's first steps, and DFT finished it. No distortion of lower symmetry was looked for, except any that an order of spins or orbitals brings, so the crystal may be unstable against one.", "The values with spin–orbit coupling rest on a further run, with no atom moved and the spins started along c. All the others leave it out.", "The hull is built from a list of measured and predicted phases of these elements, in the same method. Most of those were relaxed by a learned potential and then loosely by DFT, which in a few left the potential's cell as it was.", "The energies of the metals with a U, and of O₂, F₂ and Cl₂, each have a shift that is fitted to measured formation enthalpies.", "A label such as O1 counts that element's sites, in the structure's order.", "The formation energy is relative to fcc Sr (ferromagnetic in r²SCAN, unlike the real metal; the moments lower that metal by about 8 meV per Sr atom), Cr's fitted energy, fcc Ac and O₂'s fitted energy.", "Our list of phases has no other structure of this formula, so none was compared.", "Actinium has no stable isotope, so this crystal is radioactive.", "Its gap is called direct or indirect in the zone of the magnetic cell, which is twice as large as the crystal's primitive cell and folds its bands.", "In our tests on oxides, the gap in r²SCAN with a U missed measured ones by 0.5 eV on average, and was about as often too wide as too narrow.", "r²SCAN+U can choose the wrong magnetic order, or give one to a crystal that really has none."], "structure": {"cell": {"a": 3.908, "c": 12.706}, "sites": [["Sr", "2a", 0, 0, 0], ["Cr", "2a", 0, 0, 0.3661], ["Ac", "2a", 0, 0, 0.7189], ["O", "2a", 0, 0, 0.1982], ["O", "2a", 0, 0, 0.5247], ["O", "4b", 0, 0.5, 0.3591]], "relaxed_in": "r²SCAN+U (U = 1 eV on Cr)", "before_relaxation": {"source": "a calculated one, made by putting other elements into a structure from the Materials Project or the Crystallography Open Database and relaxing it with the learned potential PET-OMat", "space_group": "I4mm", "cell": {"a": 3.961, "c": 12.771}, "sites": [["Sr", "2a", 0, 0, 0], ["Cr", "2a", 0, 0, 0.3653], ["Ac", "2a", 0, 0, 0.7178], ["O", "2a", 0, 0, 0.1957], ["O", "2a", 0, 0, 0.5252], ["O", "4b", 0, 0.5, 0.3562]]}}, "values": {"formation_energy_eV_per_atom": -3.158, "energy_above_hull_meV_per_atom": 0, "band_gap_eV": 2.73, "gap_is_direct": false, "least_direct_gap_eV": 2.91, "density_g_per_cm3": 7.37, "volume_Å3_per_atom": 13.86, "magnetic_order": "antiferromagnetic", "kind_of_order_is_decided_in_this_method": true, "net_moment_μB_per_formula_unit": 0.0, "formation_energy_with_spin_orbit_eV_per_atom": -3.156, "band_gap_with_spin_orbit_eV": 2.74, "dimensions_of_bonding": 3, "is_polar": true, "nearest_neighbours_Å": {"Cr–O": 1.96, "Ac–O": 2.47, "Sr–O": 2.52}, "neighbours": {"Sr": "9 O (1 at 2.52, 4 at 2.65 and 4 at 2.78 Å)", "Cr": "6 O (4 at 1.96, 1 at 2.02 and 1 at 2.13 Å) [CrO₆ octahedron]", "Ac": "9 O (1 at 2.47, 4 at 2.64 and 4 at 2.78 Å)", "O1": "1 Cr at 2.13 Å, 1 Sr at 2.52 Å and 4 Ac at 2.78 Å", "O2": "1 Cr at 2.02 Å, 1 Ac at 2.47 Å and 4 Sr at 2.78 Å", "O3": "2 Cr at 1.96 Å (175° apart), 2 Ac at 2.64 Å and 2 Sr at 2.65 Å"}, "shortest_distances_of_other_pairs_Å": {"Sr–Cr": 3.25, "Cr–Ac": 3.34, "Sr–Ac": 3.57, "Sr–Sr": 3.91, "Cr–Cr": 3.91, "Ac–Ac": 3.91}, "lowest_mixture_of_other_formulas": [{"formula": "AcCrO3", "space_group": "Pnma", "share_of_atoms": 0.714, "formation_energy_eV_per_atom": -3.197, "structure_is_by_analogy": true}, {"formula": "SrO", "space_group": "Fm-3m", "share_of_atoms": 0.286, "formation_energy_eV_per_atom": -3.05, "structure_is_from": "the Materials Project"}], "energy_above_that_mixture_meV_per_atom": -4}, "notes_on_the_results": {"notes": ["Through its 9 O, Sr shares faces with 4 Sr, 4 Cr and 1 Ac, edges with 4 Ac, and corners with 4 Sr, 1 Cr and 4 Ac. Through its 6 O, Cr shares faces with 4 Sr and 4 Ac, and corners with 1 Sr, 4 Cr (Cr–O–Cr 175°) and 1 Ac. Through its 9 O, Ac shares faces with 1 Sr, 4 Cr and 4 Ac, edges with 4 Sr, and corners with 4 Sr, 1 Cr and 4 Ac.", "The relaxed crystal is itself among the listed phases, one from Alexandria.", "Occupations of the d shells' natural orbitals, out of 1 for each spin, with U = 1 eV on Cr: Cr, majority 0.98 × 3, 0.31, 0.30 and minority 0.24 × 2, 0.12, 0.11 × 2."]}, "run_times": {"relaxation_and_ground_state": ["r²SCAN+U single point, 8 runs: from 6 s (7 atoms, 100 k-points, light settings) to 35 s (7 atoms, 400 k-points, spin-polarised) on 4 vCPUs (AMD EPYC), summing to 2.6 min.", "r²SCAN+U single point (14 atoms, 200 k-points, spin-polarised): 21 s on 16 vCPUs (AMD EPYC).", "r²SCAN+U relaxation (7 atoms, 100 k-points, spin-polarised, 8 steps): 67 s on 4 vCPUs (AMD EPYC).", "r²SCAN+U relaxation (14 atoms, 48 k-points, spin-polarised, 9 steps): 57 s on 16 vCPUs (AMD EPYC).", "r²SCAN+U single point with band energies, 2 runs (14 atoms, 200 k-points, spin-polarised): 22 s (bands at 9 k-points) and 35 s (bands at 59 k-points) on 16 vCPUs (AMD EPYC).", "r²SCAN+U single point with band energies (14 atoms, 36 k-points, bands at 11 k-points, spin-polarised): 33 s on 4 vCPUs (AMD EPYC).", "r²SCAN+U+SOC single point with band energies (14 atoms, 36 k-points, bands at 11 k-points): 37 s on 16 vCPUs (AMD EPYC).", "Together these used 63 vCPU-minutes."]}}